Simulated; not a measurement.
{"formula": "RbAuO2", "space_group": "Cmcm", "property": "Seebeck coefficient against doping and temperature", "of": {"carriers": "electrons"}, "method": {"name": "Boltzmann equation at a constant relaxation time, on HSE06's bands with spin–orbit coupling, as our own script fitted them to its levels and r²SCAN's", "program": "The DFT code and BoltzTraP2 26.3.1", "known_error": "In our only tests with gaps over 1 eV in r²SCAN, on three oxides and TiCoSb, whose gaps reach 2.2 eV, it fell short of all 14 measured coefficients, typically by a third."}, "notes": ["BoltzTraP2 interpolated the bands from 384 k-points that symmetry leaves distinct, and misses further points near the edges by about 1 meV.", "Each mass is that of one parabolic band with as many electrons and the same conductivity or Seebeck coefficient.", "The values without an axis are for grains of all orientations side by side.", "While one sign of carrier conducts, the coefficient depends on how the relaxation time changes with energy, and not on its length. The second set of values has scattering in proportion to the density of states, which in doped crystals missed measurements by more, nearly always falling short, and sometimes had the wrong sign.", "Doping only moves the Fermi level in the static crystal's bands, which is crude at 10²¹ per cm³. Phonon drag and polarons are left out, and whether the crystal can be so doped or so heated isn't calculated.", "The remaining notes are on the crystal's structure and ground state.", "In our tests on compounds of Rh, Ir, Pd, Pt or Au with oxygen or a halogen, the gap in r²SCAN was typically 30 to 50% narrower than HSE06's, which may itself be too wide."], "caution": "Some of these results are doubtful; see the notes after them.", "values": {"net_doping_per_cm3": [1e+18, 1e+19, 1e+20, 1e+21], "seebeck_coefficient_microvolt_per_K": {"300 K": [-618, -420, -230, -88], "600 K": [-726, -528, -332, -159], "900 K": [-784, -586, -389, -201]}, "seebeck_coefficient_with_scattering_by_density_of_states_microvolt_per_K": {"300 K": [-553, -356, -171, -30], "600 K": [-649, -451, -256, -87], "900 K": [-717, -519, -323, -147]}, "seebeck_coefficient_by_axis_microvolt_per_K": {"a": {"300 K": [-607, -410, -218, -64], "600 K": [-689, -490, -294, -108], "900 K": [-730, -532, -334, -139]}, "b": {"300 K": [-608, -410, -218, -61], "600 K": [-686, -488, -291, -104], "900 K": [-726, -528, -330, -134]}, "c": {"300 K": [-623, -425, -236, -97], "600 K": [-739, -541, -346, -174], "900 K": [-799, -601, -403, -215]}}, "conductivity_over_relaxation_time_1e18_per_ohm_m_s": {"300 K": [0.021, 0.21, 2.1, 18], "600 K": [0.018, 0.17, 1.7, 15], "900 K": [0.015, 0.14, 1.4, 13]}, "conductivity_over_relaxation_time_by_axis_1e18_per_ohm_m_s": {"a": {"300 K": [0.0078, 0.077, 0.75, 5.4], "600 K": [0.0054, 0.054, 0.53, 3.9], "900 K": [0.0036, 0.036, 0.35, 2.8]}, "b": {"300 K": [0.012, 0.12, 1.1, 8.3], "600 K": [0.0082, 0.082, 0.8, 5.9], "900 K": [0.0054, 0.054, 0.53, 4.1]}, "c": {"300 K": [0.043, 0.43, 4.3, 39], "600 K": [0.039, 0.39, 3.9, 36], "900 K": [0.034, 0.34, 3.4, 33]}}, "fermi_level_above_the_conduction_band_bottom_eV": {"300 K": [-0.12, -0.06, 0.01, 0.12], "600 K": [-0.3, -0.19, -0.06, 0.09], "900 K": [-0.52, -0.34, -0.16, 0.04]}, "conductivity_mass_in_electron_masses": {"300 K": [1.3, 1.3, 1.4, 1.6], "600 K": [1.6, 1.6, 1.6, 1.8], "900 K": [1.9, 1.9, 2.0, 2.1]}, "seebeck_mass_in_electron_masses": {"300 K": [2.6, 2.6, 2.7, 3.1], "600 K": [3.0, 3.0, 3.1, 3.3], "900 K": [3.2, 3.2, 3.2, 3.2]}, "highest_power_factor_over_relaxation_time_1e10_W_per_m_K2_s": {"300 K": 14, "600 K": 39, "900 K": 53}, "doping_at_that_power_factor_per_cm3": {"300 K": 5e+20, "600 K": 1e+21, "900 K": 1e+21}, "seebeck_coefficient_at_that_power_factor_microvolt_per_K": {"300 K": -120, "600 K": -159, "900 K": -201}, "gap_of_these_bands_eV": 3.32}, "structure": {"cell": {"a": 4.674, "b": 12.279, "c": 6.034}, "sites": [["Rb", "4c", 0, 0.2, 0.25], ["Au", "4c", 0, 0.4975, 0.25], ["O", "8f", 0, 0.3921, -0.0048]], "relaxed_in": "r²SCAN", "starting_structure": "a measured one from the Crystallography Open Database"}, "ground_state": {"method": "r²SCAN", "program": "dft", "energy_above_hull_meV_per_atom": 0, "magnetic_order": "none"}, "notes_on_the_results": {"notes": ["The bands are r²SCAN's, corrected by a fit to HSE06's own levels at 44 k-points. Near the edges the fit misses a point that is left out of it by about 2 meV, on average.", "The bands have a gap of 3.32 eV, against a gap of 1.98 eV in r²SCAN with spin–orbit coupling.", "Within 0.3 eV of their bottom, the conduction bands have minima at the zone-boundary point k = (0, 1, 0.5) (one valley, shared by 2 bands). Here k is in the reciprocal axes of the conventional cell. Valleys with a barrier of under 15 meV between them count as one.", "The highest power factor is sought among the dopings of 10¹⁷ to 10²¹ per cm³ that give the coefficient the carriers' own sign, and leave the Fermi level within 0.5 eV of the gap. At 600 and 900 K it is still rising at one of those limits."]}, "run_times": {"this_property": ["r²SCAN+SOC single point with band energies, 4 runs (8 atoms, 48 k-points): from 12 s (bands at 50 k-points) to 21 s (bands at 121 k-points) on 16 vCPUs (AMD EPYC), summing to 73 s.", "r²SCAN+SOC single point with band energies (8 atoms, 48 k-points, bands at 12 k-points): 14 s on 4 vCPUs (AMD EPYC).", "Gaussian-process model of a hybrid's correction to the bands, 3 runs: 1 to 2 s each on 4 vCPUs (AMD EPYC), summing to 5 s.", "HSE06+SOC single point with band energies, 2 runs (8 atoms, 36 k-points, light settings): 51 s (bands at 14 k-points) and 58 s (bands at 18 k-points) on 16 vCPUs (AMD EPYC).", "BoltzTraP2, band interpolation and Boltzmann transport (8 atoms, 7 bands, 384 irreducible k-points): 7 s on 4 vCPUs (AMD EPYC).", "BoltzTraP2, band interpolation and search for valleys (8 atoms, 7 bands, 384 irreducible k-points): 5 s on 4 vCPUs (AMD EPYC).", "Together these used 51 vCPU-minutes."]}}